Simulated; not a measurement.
{"formula": "Pb4Zr3TiO12", "space_group": "P1", "property": "surface energy and band edges", "of": {"face": "(1 0 0)", "terminations": ["half a plane of O, with Ti at 0.42 Å beneath it as cut", "half a plane of O, with Pb at 0.32 Å beneath it as cut"]}, "method": {"name": "r²SCAN on a slab", "program": "dft"}, "notes": ["The cut leaves half of one plane on each side, and a face that ends in a whole plane can have very different values.", "The slab's two sides differ, so its energy and stress are their means, and any pair of numbers is in the order of the terminations.", "The slab is bare and stoichiometric. A learned potential (PET-OMat) chose its cut.", "The values leave out spin–orbit coupling.", "The remaining notes are on the crystal's structure and ground state.", "In a wide-gap oxide of Ti, V, Nb, Ta, Mo or W, the gap in r²SCAN is typically 0 to 15% below the measured edge of absorption, by our tests.", "With spin–orbit coupling a gap in r²SCAN is usually too narrow, so it needn't be nearer the real one than the gap without."], "caution": "Some of these results are doubtful; see the notes after them.", "values": {"mean_surface_energy_J_per_m2": null, "ionisation_energy_eV": null, "electron_affinity_eV": null}, "structure": {"cell": {"a": 5.81, "b": 5.876, "c": 10.075, "alpha": 73.4, "beta": 90.15, "gamma": 60.12}, "sites": [["Pb", "1a", 0, 0, 0], ["Pb", "1a", 0.2376, 0.5019, 0.7444], ["Pb", "1a", 0.4798, 0.0087, 0.476], ["Pb", "1a", 0.7277, 0.5178, 0.2364], ["Zr", "1a", 0.1369, 0.6946, 0.3721], ["Zr", "1a", 0.6442, 0.6903, 0.8777], ["Zr", "1a", 0.892, 0.1885, 0.6255], ["Ti", "1a", 0.3901, 0.1994, 0.1219], ["O", "1a", 0.0122, 0.8871, 0.5159], ["O", "1a", 0.0321, 0.3847, 0.0228], ["O", "1a", 0.0361, 0.3901, 0.4848], ["O", "1a", 0.2971, 0.8864, 0.7402], ["O", "1a", 0.3059, 0.9024, 0.2602], ["O", "1a", 0.3111, 0.3876, 0.2541], ["O", "1a", 0.5038, 0.9061, 0.0148], ["O", "1a", 0.5144, 0.39, 0.5116], ["O", "1a", 0.5263, 0.3901, -0.0004], ["O", "1a", 0.7748, 0.9036, 0.2382], ["O", "1a", 0.8227, 0.8853, 0.7706], ["O", "1a", 0.82, 0.3858, 0.7708]], "relaxed_in": "r²SCAN", "starting_structure": "a calculated one from the Materials Project", "slab": {"atoms": 200, "thickness_A": 24.8, "surface_cell": {"a": 10.07, "b": 11.75, "gamma": 106.6}}}, "ground_state": {"method": "r²SCAN", "program": "dft", "energy_above_hull_meV_per_atom": 35, "magnetic_order": "none"}, "notes_on_the_results": {"notes": ["As cut, the slab has an electric field inside, from a polar cut or from charge that passes between its sides, and it wasn't relaxed. Another termination of this face needn't have one. Such a field tilts a slab's levels, and makes its energy depend on its thickness. So its figures are unreliable, and none is given as a value.", "The cut breaks 9.7 Pb–O (2.44 to 2.79 Å), 5.3 Zr–O (2.02 to 2.26 Å) and 3.5 Ti–O (1.90 to 2.17 Å) bonds per nm², besides 2.6 Pb–O (2.89 to 2.90 Å) contacts, for the two new faces together."], "on_the_method": {"known_error": "None applies, since it gives no value."}}, "run_times": {"this_property": ["The learned potential PET-OMat, first guess at the structure, which DFT may not use (20 atoms): 10 s on 4 vCPUs (AMD EPYC).", "The learned potential PET-OMat, screening and relaxations of candidate slabs, 6 runs (at most 128 atoms): from 2.5 min (1 face) to 12 min (18 faces) on 16 vCPUs, summing to 34 min.", "r²SCAN single point, 12 runs: from 14 s (40 atoms, 20 k-points) to 7.7 min (100 atoms, 50 k-points, cell with vacuum) on 16 vCPUs (AMD EPYC), summing to 35 min.", "r²SCAN single point, 2 runs (20 atoms, 48 k-points): 18 to 27 s each on 4 vCPUs (AMD EPYC).", "r²SCAN single point, 4 runs (200 atoms, cell with vacuum): from 9.6 min to 13 min (both of those: 30 k-points) on 32 vCPUs (AMD EPYC), summing to 43 min.", "r²SCAN single point, 14 runs: from 12 s (40 atoms, 20 k-points) to 7.1 min (100 atoms, 50 k-points, cell with vacuum) on 16 vCPUs, summing to 36 min.", "r²SCAN single point, 2 runs (20 atoms): 21 s (40 k-points) and 23 s (48 k-points) on 4 vCPUs (AMD EPYC).", "r²SCAN single point with band energies (20 atoms, 24 k-points, bands at 1 k-point): 17 s on 4 vCPUs (AMD EPYC).", "HSE06 single point with band energies (20 atoms, 24 k-points, bands at 3 k-points): 43 s on 16 vCPUs (AMD EPYC).", "Together these used 51 vCPU-hours.", "These runs were for 10 cuts of its faces together."]}}